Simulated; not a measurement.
{"formula": "KNaNdNbO5", "space_group": "P4/nmm", "property": "large polarons", "method": {"name": "r²SCAN, by Fröhlich's model and Feynman's solution of it, from the band masses, the Born charges and the vibrations at Γ", "program": "our DFT code", "known_error": "In our tests on six simple semiconductors and halides, the electrons' coupling lay within 20% of the value that follows from measurements in five (listed by Devreese, arXiv:cond-mat/0004497) and was half of it in CuCl (whose measured phonon we took from memory), and holes, edges of d or f bands and compounds of Pb, Bi or Po weren't tested; none of those tests used our PAW files with 4f in the core."}, "notes": ["With 4f held in the core, the band edges are those of the other electrons, and the real crystal may have a 4f level between them.", "Masses are in electron masses, at the polar phonons' energy from each band edge, and α is the Fröhlich coupling. The model leaves out short-range forces, which can trap a carrier whatever its α.", "The remaining notes are on the crystal's structure and ground state.", "Nd is calculated as trivalent, with its 4f electrons held in the core, so their moment and levels are left out. Its PAW file is pslibrary's, regenerated with an added f projector that was set by agreement with VASP.", "The gap in r²SCAN is usually too narrow, but the 4f levels that are left out, above all Pr's and Tb's, can really lie inside a wide gap, and make the real one narrower still."], "caution": "Some of these results are doubtful; see the notes after them.", "values": {"electron_frohlich_coupling": 3.5, "electron_polaron_binding_meV": 189, "electron_polaron_mass_m_e": 1.9, "hole_frohlich_coupling": 6.11, "hole_polaron_binding_meV": null, "hole_polaron_mass_m_e": null, "mean_longitudinal_polar_phonon_meV": 52}, "structure": {"origin_choice": 2, "cell": {"a": 5.736, "c": 8.247}, "sites": [["K", "2a", 0.75, 0.25, 0], ["Na", "2c", 0.25, 0.25, 0.2413], ["Nd", "2b", 0.75, 0.25, 0.5], ["Nb", "2c", 0.25, 0.25, 0.7439], ["O", "2c", 0.25, 0.25, 0.9667], ["O", "8j", 0.0199, 0.0199, 0.6725]], "relaxed_in": "r²SCAN", "starting_structure": "a calculated one from the Materials Project"}, "ground_state": {"method": "r²SCAN", "program": "our DFT code", "energy_above_hull_meV_per_atom": 0, "magnetic_order_without_4f_moments": "none"}, "notes_on_the_results": {"notes": ["ε∞ is 3.37 and ε₀ is 12.9, and 1/ε∞ − 1/ε₀, as a mean over directions, is 0.219. The longitudinal polar modes that screen most lie between 22 and 93 meV. One mean stands for them only roughly.", "Electrons, at Z: the conductivity mass is 0.86, and α uses ⟨√m⟩² = 0.87. Summed over the polar modes, α is 3.50, and with a mean phonon of 51 meV the length √(ħ/2mω) is 9.3 Å. The polaron is bound by 189 meV, and its mass is 1.9.", "Holes, at Γ: the conductivity mass is 1.8, and α uses ⟨√m⟩² = 2.4. Summed over the polar modes, α is 6.11, and with a mean phonon of 49 meV the length √(ħ/2mω) is 5.7 Å. The polaron is bound by 334 meV, and its mass is 96. With the band's anisotropy, the coupling is taken to add to the polaron's mass as α = 8.70 would in a round band. By direction and band, the masses run from about 1.1 to 30 or more, so one mass stands for them only roughly. The polaron's binding and mass count as no value, since so strongly coupled a carrier may well trap itself and hop, which a large polaron's model doesn't describe."]}, "run_times": {"this_property": ["Our DFT code, r²SCAN DFPT Γ-point phonons, permittivity and Born charges with their ground state (18 atoms, 36 k-points): 3.6 min on 16 vCPUs (AMD EPYC).", "Our DFT code, r²SCAN single point with band energies, 2 runs (18 atoms, 36 k-points, bands at 49 k-points): 8 to 10 s each on 16 vCPUs (AMD EPYC).", "Together these used 63 vCPU-minutes."]}}